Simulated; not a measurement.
{"formula": "BeSnAsP", "space_group": "I2_12_12_1", "property": "orbital make-up of the electronic states", "method": {"name": "r²SCAN, with Löwdin's projections of the states", "program": "our DFT code", "known_error": "In our tests on 61 crystals, our DFT code and VASP agreed within 0.05 eV on a centre and 1 point on a share nine times in ten, but another choice of orbitals often changes a share by 10 to 60% of itself, and typically moves a centre by 0.1 eV, or by 0.3 for an early metal's d and 0.7 for a metal's p."}, "notes": ["Our DFT code projects the states on free atoms' orbitals, made orthogonal by Löwdin's method, and our own script averages over energy, so counts and shares are approximate.", "A shell's centre is the mean energy of the middle 80% of its filled states, over all its element's atoms, and its marks are the means around their 10% and 90% points. Its count includes its share of the bonds, so a formally empty shell has one too.", "Energies are from the valence-band top, and states are counted down to −17 eV. A shell may have gaps between its marks, so its centre is a mean and needn't be a level. Weight in a distant band can pull a mark far out, and the centre too.", "The shares of the highest filled and the lowest empty state are means over any states that are degenerate with them. Those within 0.3 eV can differ, since a flatter band nearby can outweigh that state.", "The rest of the states lies in shells that aren't named, such as most elements' outer s, or in no orbital, as between the atoms.", "These states are calculated without spin–orbit coupling, which would split Sn 5p."], "structure": {"cell": {"a": 5.509, "b": 5.508, "c": 11.087}, "sites": [["Be", "4c", 0, 0.25, 0.1321], ["Sn", "4c", 0, 0.25, 0.6268], ["As", "4b", 0.25, 0.443, 0], ["P", "4a", 0.2026, 0, 0.25]], "relaxed_in": "r²SCAN", "starting_structure": "a calculated one from the Open Quantum Materials Database"}, "values": {"filled_shells": {"Sn 5s": {"electrons_per_atom": 1.3, "centre_eV": -8.0, "lower_mark_eV": -12.2, "upper_mark_eV": -4.8}, "Sn 5p": {"electrons_per_atom": 2.2, "centre_eV": null, "lower_mark_eV": null, "upper_mark_eV": -1.5}, "As 4s": {"electrons_per_atom": 1.4, "centre_eV": -11.0, "lower_mark_eV": -12.4, "upper_mark_eV": -6.3}, "As 4p": {"electrons_per_atom": 3.6, "centre_eV": -3.0, "lower_mark_eV": -6.2, "upper_mark_eV": -1.1}, "P 3p": {"electrons_per_atom": 3.6, "centre_eV": -3.22, "lower_mark_eV": -6.3, "upper_mark_eV": -1.3}}, "shares_within_0.3_eV_of_the_valence_band_top_percent": {"As 4p": 46, "P 3p": 34, "Sn 5p": 8, "As 4s": 1, "the rest": 11}, "shares_within_0.3_eV_of_the_conduction_band_bottom_percent": {"Sn 5s": 25, "P 3p": 21, "As 4p": 21, "Sn 5p": 12, "As 4s": 3, "the rest": 18}, "shares_of_the_highest_filled_state_percent": {"As 4p": 53, "P 3p": 30, "Sn 5p": 6, "the rest": 10}, "shares_of_the_lowest_empty_state_percent": {"Sn 5s": 31, "As 4p": 22, "P 3p": 22, "Sn 5p": 9, "As 4s": 1, "the rest": 15}}, "ground_state": {"method": "r²SCAN", "program": "our DFT code", "energy_above_hull_meV_per_atom": 8, "magnetic_order": "none"}, "notes_on_the_results": {"notes": ["Part of Sn 5p lies far down, among the s bands, which pull its lower mark down to −11.1 eV, and can pull its centre too, which comes out at −4.27 eV, so neither is given as a value.", "The remaining notes are on the crystal's structure and ground state.", "At its size, the gap in r²SCAN is typically 20 to 40% too narrow, by our tests, and can be under half the real one."]}, "run_times": {"this_property": ["Our DFT code, r²SCAN single point with density of states (8 atoms, 6×6×6 k-mesh, 11×11×11 k-mesh for the density of states): 17 s on 16 vCPUs (AMD EPYC)."]}}